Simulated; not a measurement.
{"what": "The least recoil energy that knocks Zn(SH) off a surface, as in sputtering and in the ion step of plasma atomic layer etching", "surface": "zinc-blende ZnS(110), with one H₂S for each top Zn, a third of them split into SH and H", "kick": "It's given to the group Zn(SH), led by its Zn, along the outward normal. All its atoms get the same velocity, whereas a real collision usually hits one. Of a recoil of the Zn alone, only 66% would be the motion of the group as a whole, so its threshold could be quite different.", "series": "Other records change the material, its ending, the modifier, its coverage, the kicked atoms or the angle.", "method": "Born–Oppenheimer molecular dynamics in plane-wave PAW DFT, with r²SCAN in VASP, a cutoff of 400 eV and no dipole correction. It has a shifted 2×2 mesh, Gaussian smearing of 0.08 eV, whose free energy it follows, and the PAW files H, S and Zn.", "search": "The kicked atoms are given one common velocity, and the rest start still, at 0 K. Velocity Verlet moves them on VASP's forces, with no thermostat and a time step that keeps each move under about 0.1 Å. As bonds stretch, the electrons are solved again from spin-polarised starts, and a lower state is taken. A trial near the threshold then goes back to about where that state became the lower. The energy that it still gains is added to the outward motion of the kicked atoms and their ligands. A trial ends once the leading atom has turned back, or has come clear, with whatever it carries, by 2.5 Å more than the covalent radii's sum and at least 4 Å, or by 0.8 Å less once it's over the whole slab and pulled by under 0.2 eV/Å. One that does neither in 1.6 ps or 700 steps, or that nears the slab's next image, counts as not leaving. One that is clear counts as leaving if it has energy to spare. That is its kinetic energy along the normal, less the binding that remains and the numerical drift of the total energy, of which a hot molecule, or one with atoms that weren't kicked, is charged only its rise's share. The binding comes from the slab and the fragment calculated apart, each neutral and as it stands. Kicks are tried until one that takes it off and one that doesn't lie within 6%. That assumes that a stronger kick never does less, which can fail where the atom runs into others or can take them with it. Where that seemed likely, a weaker kick was tried too.", "limits": "This is one site and one direction, and counts only the first flight. What leaves is taken to be neutral, and the electrons stay in their lowest state that was found. Their total spin is free to change, which a real flight may be too quick for, and would then cost more. There are no vibrations, which would spread the threshold, and no spin–orbit coupling, which would lower it for a heavy open-shell atom. It isn't the ion energy at which sputtering begins, since an ion passes on only part of its energy, and that has to be turned outwards.", "check_against_measurements": "Three thresholds in r²SCAN were checked against electron-beam damage. A threshold's largest part is the energy to free an atom, which was checked by 24 elements' cohesive energies, without zero-point or spin–orbit terms. In r²SCAN those are a mean of 0.36 eV (6%) off, and the differences between elements 0.51 eV (25%), of which 94% have the right sign. The three thresholds meet the marks that were set beforehand, and those differences miss theirs, of 20%. Neither check has a surface of this sort, so it's unchecked.", "slab": "Zn₃₀H₁₂S₃₆, over 122 Å². The slab was cut from the bulk crystal, with 5 atomic layers and a bare, relaxed back. The lowest 2 are held. The top's arrangement is the lowest in DFT of several that annealing with the learned potential PET-MAD-S proposed. Its whole H₂S molecules would probably leave at the temperatures of deposition. Its lattice is r²SCAN+rVV10's, from our DFT code. Its free atoms were relaxed in r²SCAN in VASP, to a largest force of 0.04 eV/Å.", "threshold_in_r²SCAN": {"eV": 10.6, "between_eV": [10.38, 10.83], "found": "as the middle of those two kicks, to within 2.1%", "the_Zn_leaves_just_above_it_as": "Zn(SH)", "ratio_to_the_frozen_removal_energy": 2.05}, "the_kicked_atoms": {"about": "In r²SCAN, before the kick. Bonds are judged by distance, up to 1.25 times the covalent radii's sum, but none is counted between a compound's cations, and only one for an H on a non-metal. Bader's charges scatter by about 0.1 e between like atoms.", "kicked_mass_Da": 98.4, "depth_of_the_Zn_under_the_highest_atom_Å": 2.71, "bonds_to_the_rest_Å": {"Zn–S": [2.28, 2.34, 2.47]}, "bonds_within_the_group_Å": {"Zn–S": [2.29], "S–H": [1.35]}, "Bader_charges_e": {"the_kicked_Zn": 0.92, "the_whole_group": 0.4, "mean_of_the_atoms_that_hold_it": {"S": -0.79}}, "the_slab's_gap_on_these_k_points_eV": 3.72}, "frozen_removal_energy": {"about": "The energy to take the kicked atoms far away with every atom frozen, theirs and the slab's, as single points on the r²SCAN structure. The slab and the free atoms are each neutral, and each the lowest that a few starting spins led to. The other methods start from r²SCAN's electronic states, and only rVV10 has long-range dispersion. Nothing relaxes, so it's more than a desorption energy.", "eV": {"r²SCAN": 5.17, "r²SCAN+rVV10": 5.52, "PBEsol": 5.28, "RPBE": 3.88, "HSE06": 4.99}, "the_methods": "agree that it costs energy", "spread_eV": 1.64, "spread_%_of_r²SCAN's": 31.8, "moments_in_r²SCAN_μB": {"free Zn(SH)": 1, "the slab that is left": 1.0}}, "trials_in_r²SCAN": [{"kick_eV": 7.544, "outcome": "the Zn turned back", "after_fs": 380, "steps_calculated": 186, "highest_rise_of_the_group's_centre_Å": 4.58, "drift_of_the_total_energy_%_of_the_kick": 2.9}, {"kick_eV": 9.43, "outcome": "the Zn turned back", "after_fs": 417, "steps_calculated": 191, "highest_rise_of_the_group's_centre_Å": 5.31, "drift_of_the_total_energy_%_of_the_kick": 2.7}, {"kick_eV": 9.949, "outcome": "the Zn turned back", "after_fs": 413, "steps_calculated": 189, "highest_rise_of_the_group's_centre_Å": 5.5, "drift_of_the_total_energy_%_of_the_kick": 2.6}, {"kick_eV": 10.38, "outcome": "the Zn turned back", "after_fs": 417, "steps_calculated": 192, "highest_rise_of_the_group's_centre_Å": 5.67, "drift_of_the_total_energy_%_of_the_kick": 3.0}, {"kick_eV": 10.83, "outcome": "Zn(SH) leaves", "after_fs": 295, "steps_calculated": 136, "highest_rise_of_the_group's_centre_Å": 6.7, "kinetic_energy_along_the_normal_eV": 0.43, "binding_that_remains_eV": 0.12, "spare_eV": 0.23, "gained_by_changes_of_spin_state_eV": 0.02, "drift_of_the_total_energy_%_of_the_kick": 1.4}, {"kick_eV": 11.79, "outcome": "Zn(SH) leaves", "after_fs": 148, "steps_calculated": 78, "highest_rise_of_the_group's_centre_Å": 5.24, "kinetic_energy_along_the_normal_eV": 3.59, "binding_that_remains_eV": 0.13, "spare_eV": 3.42, "gained_by_changes_of_spin_state_eV": 0.04, "drift_of_the_total_energy_%_of_the_kick": 0.5}], "the_slowest_flight_that_left": {"about": "In r²SCAN, after the kick of 10.83 eV. The rise, the kinetic energy and the pull are along the normal, for the centre of mass of the kicked atoms with any ligands that hung on them, less any that have broken away. Their moment is that within the PAW spheres, which hold only part of it.", "columns": ["fs", "rise_Å", "kinetic_energy_eV", "the_cell's_potential_energy_eV", "pull_back_eV_per_Å", "moment_μB"], "rows": [[12.85, 0.59, 10.27, 0.53, 1.49, 0.0], [22.99, 1.03, 9.45, 1.25, 2.19, 0.0], [35.73, 1.56, 8.28, 2.22, 2.35, 0.0], [48.92, 2.07, 7.08, 3.15, 2.25, 0.0], [62.12, 2.55, 6.0, 3.9, 2.33, 0.0], [77.52, 3.05, 4.92, 4.65, 2.12, 0.0], [92.92, 3.5, 4.03, 5.27, 1.86, 0.0], [112.72, 4.03, 3.06, 5.88, 1.75, 0.0], [134.72, 4.52, 2.25, 6.41, 1.28, 0.22], [161.12, 5.03, 1.59, 6.95, 1.03, 0.27], [191.92, 5.53, 1.08, 7.0, 0.75, 0.31], [229.32, 6.02, 0.73, 7.32, 0.48, 0.35], [275.52, 6.52, 0.49, 7.92, 0.42, 0.38]], "hardest_pull_eV_per_Å": 2.47, "at_a_rise_of_Å": 1.65, "as_Zn(SH)_comes_clear": {"angle_from_the_normal_deg": 55, "kinetic_energy_of_its_sideways_motion_eV": 0.85, "kinetic_energy_of_its_rotation_and_vibration_eV": 0.34, "kinetic_energy_of_the_slab_eV": 1.25, "largest_move_of_an_atom_of_the_slab_Å": 3.11}}, "tests_of_the_method": {"The frozen removal energy in r²SCAN on a Γ-centred 3×3 mesh": {"eV": 5.17, "difference_eV": -0.01, "difference_%": -0.1}}, "structure": {"about": "In Å, with atoms counted from 0.", "cell": [[11.391, 0.0, 0.0], [0.0, 10.739, 0.0], [0.0, 0.0, 24.5]], "symbols": ["Zn", "Zn", "Zn", "Zn", "Zn", "Zn", "S", "S", "S", "S", "S", "S", "Zn", "Zn", "Zn", "Zn", "Zn", "Zn", "S", "S", "S", "S", "S", "S", "Zn", "Zn", "Zn", "Zn", "Zn", "Zn", "S", "S", "S", "S", "S", "S", "Zn", "Zn", "Zn", "Zn", "Zn", "Zn", "S", "S", "S", "S", "S", "S", "Zn", "Zn", "Zn", "Zn", "Zn", "Zn", "S", "S", "S", "S", "S", "S", "S", "H", "S", "H", "S", "H", "S", "H", "S", "H", "S", "H", "H", "H", "H", "H", "H", "H"], "positions": [[7.589, 10.366, 2.572], [7.592, 4.996, 2.572], [11.387, 10.363, 2.576], [0.001, 4.998, 2.58], [3.789, 10.368, 2.58], [3.793, 4.993, 2.576], [9.492, 3.94, 2.0], [9.487, 9.304, 2.002], [1.895, 3.932, 2.009], [1.895, 9.301, 2.009], [5.694, 3.935, 2.002], [5.688, 9.309, 2.0], [9.492, 2.686, 3.937], [9.491, 8.056, 3.943], [1.89, 2.691, 3.958], [1.901, 8.06, 3.958], [5.69, 2.686, 3.943], [5.688, 8.055, 3.937], [-0.001, 6.712, 4.073], [11.386, 1.336, 4.069], [3.794, 6.706, 4.069], [3.791, 1.343, 4.074], [7.59, 6.71, 4.067], [7.591, 1.341, 4.067], [11.385, 5.367, 5.998], [11.382, 10.751, 5.993], [3.789, 5.355, 6.005], [3.798, 10.718, 6.009], [7.624, 5.378, 5.994], [7.616, 10.731, 5.997], [1.885, 9.381, 5.919], [1.895, 4.01, 5.92], [5.701, 9.377, 5.912], [5.71, 4.019, 5.905], [9.503, 9.366, 5.934], [9.493, 3.995, 5.927], [1.913, 7.965, 7.751], [1.902, 2.757, 7.877], [5.71, 8.107, 7.865], [5.694, 2.614, 7.738], [9.552, 8.094, 7.897], [9.461, 2.727, 7.893], [3.783, 1.342, 7.861], [3.823, 6.703, 7.868], [7.6, 1.314, 7.89], [7.617, 6.74, 7.864], [11.384, 1.365, 7.864], [11.393, 6.667, 7.912], [4.031, 0.088, 9.803], [3.517, 5.443, 9.814], [7.641, 10.555, 9.683], [7.661, 5.338, 9.695], [11.306, 10.713, 9.689], [11.36, 5.133, 9.703], [5.602, 4.138, 9.574], [5.738, 9.309, 9.824], [9.411, 3.914, 9.87], [9.552, 9.292, 9.883], [1.859, 3.884, 9.86], [1.975, 9.496, 9.584], [3.879, 1.394, 11.677], [4.198, 0.399, 12.523], [3.607, 6.689, 11.727], [4.234, 7.739, 11.16], [7.692, 1.177, 11.743], [6.381, 1.546, 11.684], [7.367, 6.686, 11.702], [6.877, 7.783, 11.039], [0.231, 1.281, 11.721], [0.223, 0.204, 12.527], [11.298, 6.488, 11.769], [10.835, 7.628, 11.193], [5.525, 3.315, 10.638], [6.093, 6.286, 11.975], [8.189, 2.306, 11.155], [1.231, 6.84, 11.723], [1.617, 1.341, 11.697], [2.043, 8.651, 10.635]], "held_atoms": [0, 1, 2, 3, 4, 5, 6, 7, 8, 9, 10, 11, 12, 13, 14, 15, 16, 17, 18, 19, 20, 21, 22, 23], "kicked_atoms": [49, 62, 63], "direction_of_the_kick": [0, 0, 1], "moves_of_over_0.2_Å_by_the_end_of_the_trial_at_10.83_eV": {"Zn 24": [0.02, 0.12, 0.25], "Zn 37": [0.13, -0.58, -0.91], "Zn 39": [0.16, 0.12, 0.04], "Zn 40": [0.16, -0.13, 0.03], "Zn 41": [0.27, 0.28, 0.26], "S 44": [0.24, 0.12, 0.05], "S 47": [0.13, -0.05, 0.29], "Zn 48": [0.03, -0.02, 0.24], "Zn 49": [-2.37, -1.38, 6.9], "Zn 51": [0.45, -0.01, 0.08], "Zn 53": [-0.04, 0.36, 1.74], "S 54": [0.46, 0.02, 0.07], "S 56": [0.5, 0.2, 0.45], "S 58": [-0.28, 1.01, 2.93], "S 60": [-0.01, -0.18, 0.34], "H 61": [-0.31, -0.34, 0.18], "S 62": [-1.28, -3.95, 6.31], "H 63": [-0.78, -4.38, 6.48], "S 64": [0.16, -0.15, 0.26], "H 65": [0.18, -0.12, 0.41], "H 67": [0.15, 0.17, 0.01], "S 68": [0.08, -0.14, 0.18], "H 69": [0.02, -0.2, 0.07], "S 70": [-0.77, 1.07, 0.77], "H 71": [-0.85, 0.66, 0.24], "H 72": [0.63, -0.13, -0.08], "H 73": [0.01, 0.06, -0.5], "H 74": [0.15, -0.08, 0.44], "H 75": [-0.99, 1.47, 0.85], "H 76": [0.1, -0.16, 0.24]}}, "run_times": ["r²SCAN relaxation in VASP (78 atoms): 1,166 s on 32 vCPUs (AMD EPYC).", "single point in VASP (r²SCAN), 6 runs (75 to 78 atoms): 113 to 1,029 s each on 32 vCPUs (AMD EPYC, Intel Xeon).", "single points of a free atom or molecule in VASP, in several spin states (r²SCAN), 3 runs (3 atoms): 63 to 79 s each on 16 vCPUs (AMD EPYC, Intel Xeon).", "a leg of a r²SCAN trajectory in VASP, 26 runs (78 atoms): 480 to 5,051 s each on 32 vCPUs (AMD EPYC, Intel Xeon).", "single points in VASP (r²SCAN, r²SCAN+rVV10, PBEsol, RPBE), 2 runs (75 to 78 atoms): 349 to 677 s each on 32 vCPUs (AMD EPYC, Intel Xeon).", "single points of a free atom or molecule in VASP, in several spin states (r²SCAN, r²SCAN+rVV10, PBEsol, RPBE) (3 atoms): 106 s on 16 vCPUs (Intel Xeon).", "r²SCAN single point in VASP, with Bader's charges by critic2 (78 atoms): 139 s on 32 vCPUs (Intel Xeon).", "single points in VASP (r²SCAN, HSE06), 2 runs (75 to 78 atoms): 2,250 to 4,853 s each on 32 vCPUs (Intel Xeon).", "single points of a free atom or molecule in VASP, in several spin states (r²SCAN, HSE06) (3 atoms): 104 s on 16 vCPUs (AMD EPYC)."]}